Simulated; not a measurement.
{"formula": "RbTaCl6", "space_group": "R-3m", "property": "relaxed structure and formation energy", "method": {"name": "r²SCAN+rVV10", "program": "dft"}, "notes": ["A learned potential took the relaxation's first steps, and DFT finished it. No distortion of lower symmetry was looked for, except any that an order of spins or orbitals brings, so the crystal may be unstable against one.", "The values with spin–orbit coupling rest on a further run, with no atom moved. All the others leave it out.", "The hull is built from a list of measured and predicted phases of these elements, in the same method. Most of those were relaxed by a learned potential and then loosely by DFT, which in a few left the potential's cell as it was.", "In our tests the cohesive energies of 22 transition metals missed by 0.4 eV per atom on average, and a compound carries its elements' errors in proportion.", "The formation energy is relative to bcc Rb, bcc Ta and Cl₂ molecules.", "The gap of a halide in r²SCAN+rVV10 is typically 25 to 35% too narrow, by our tests."], "structure": {"cell": {"a": 9.464, "c": 8.601}, "sites": [["Rb", "3a", 0, 0, 0], ["Ta", "3b", 0, 0, 0.5], ["Cl", "18h", 0.1169, 0.8831, 0.6591]], "relaxed_in": "r²SCAN+rVV10", "before_relaxation": {"source": "a calculated one from the Open Quantum Materials Database", "space_group": "R-3m", "cell": {"a": 9.879, "c": 8.708}, "sites": [["Rb", "3a", 0, 0, 0], ["Ta", "3b", 0, 0, 0.5], ["Cl", "18h", 0.1126, 0.8874, 0.6582]]}}, "values": {"formation_energy_eV_per_atom": -1.875, "energy_above_hull_meV_per_atom": 18, "cohesive_energy_eV_per_atom": 4.01, "band_gap_eV": 2.71, "gap_is_direct": false, "least_direct_gap_eV": 2.99, "density_g_per_cm3": 3.58, "volume_Å3_per_atom": 27.8, "magnetic_order": "none", "formation_energy_with_spin_orbit_eV_per_atom": -1.874, "band_gap_with_spin_orbit_eV": 2.64, "least_direct_gap_with_spin_orbit_eV": 2.83, "dimensions_of_bonding": 3, "is_polar": false, "nearest_neighbours_Å": {"Ta–Cl": 2.35, "Rb–Cl": 3.5}, "neighbours": {"Rb": "12 Cl (6 at 3.50 and 6 at 3.55 Å)", "Ta": "6 Cl at 2.35 Å [TaCl₆ octahedron]", "Cl": "1 Ta at 2.35 Å and 2 Rb at 3.50 and 3.55 Å"}, "lowest_mixture_of_other_formulas": [{"formula": "TaCl5", "space_group": "C2/m", "share_of_atoms": 0.75, "formation_energy_eV_per_atom": -1.654, "structure_is_from": "the Materials Project"}, {"formula": "RbCl", "space_group": "Pm-3m", "share_of_atoms": 0.25, "formation_energy_eV_per_atom": -2.282, "structure_is_from": "the Materials Project"}], "energy_above_that_mixture_meV_per_atom": -64}, "measured": ["Measured on RbTaCl6 (phase not stated): formation enthalpy -1363.9 kJ/mol (single crystal, 298 K)."], "notes_on_the_results": {"notes": ["The crystal lies 18 meV per atom above another structure of this formula, one from the Materials Project in space group C2/c. That structure has a formation energy of −1.893 eV per atom and 26.8 Å³ per atom, and is listed with 16 atoms in its primitive cell. On its own mesh of k-points, that structure's gap is 3.1 eV in r²SCAN+rVV10.", "The RbCl in the mixture lies 5 meV per atom below its usual form, which is in space group Fm-3m (COD 9009736).", "No moments survive from a start with parallel spins.", "The band gap is indirect, from Γ to the zone-boundary point k = (0.5, 0.5, 0). The least direct gap lies at Γ. Here k is in the reciprocal axes of the conventional cell."], "on_the_method": {"known_error": "On compounds with a large volume per atom in our tests, it missed measured formation enthalpies by 0.06 eV per atom and volumes by 1.7% on average. Its competing phases and elements may have used any of our builds. Put on one zero, their energies agreed within 0.13 meV per atom in nine of ten, but about one magnetic run in fifty ended in another state."}}, "run_times": {"relaxation_and_ground_state": ["The learned potential PET-MAD, first guess at the structure, which DFT may not use (8 atoms): 13 s on 4 vCPUs (Intel Xeon).", "r²SCAN+rVV10 single point, 3 runs (8 atoms): from 6 s (54 k-points) to 15 s (54 k-points, spin-polarised) on 4 vCPUs (Intel Xeon), summing to 31 s.", "r²SCAN+rVV10 relaxation (8 atoms, 54 k-points, 5 steps): 11 s on 4 vCPUs (Intel Xeon).", "r²SCAN+rVV10 single point with band energies, 3 runs (8 atoms, 54 k-points): from 8 s (bands at 19 k-points) to 13 s (bands at 56 k-points) on 4 vCPUs (Intel Xeon), summing to 29 s.", "r²SCAN+rVV10+SOC single point with band energies (8 atoms, 54 k-points, bands at 9 k-points): 5 s on 16 vCPUs (Intel Xeon).", "Together these used 6.9 vCPU-minutes."]}}